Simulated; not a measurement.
{"formula": "V2FeGa", "space_group": "F-43m", "property": "orbital make-up of the electronic states", "method": {"name": "r²SCAN, with Löwdin's projections of the states", "program": "our DFT code", "known_error": "In our tests on 61 crystals, our DFT code and VASP agreed within 0.05 eV on a centre and 1 point on a share nine times in ten, but another choice of orbitals often changes a share by 10 to 60% of itself, and typically moves a centre by 0.1 eV, or by 0.3 for an early metal's d and 0.7 for a metal's p."}, "notes": ["Our DFT code projects the states on free atoms' orbitals, made orthogonal by Löwdin's method, and our own script averages over energy, so counts and shares are approximate.", "A shell's centre is the mean energy of the middle 80% of its filled states, over all its element's atoms, and its marks are the means around their 10% and 90% points. Its count includes its share of the bonds, so a formally empty shell has one too.", "Energies are from the Fermi level, and states are counted down to −12 eV, or −17 for V 3d, Ga 4s and Ga 4p. A shell may have gaps between its marks, so its centre is a mean and needn't be a level. Weight in a distant band can pull a mark far out, and the centre too.", "Densities of states are of both spins, and are converged to about 5%, except beside narrow peaks and in dips. Those at the Fermi level are averaged over about 0.1 eV, so beside a steep edge they take in its tail.", "The rest of the states lies in shells that aren't named, such as most elements' outer s, or in no orbital, as between the atoms. Most metals' empty p shells aren't projected on, so their neighbours' counts and shares take in part of that weight.", "The remaining notes are on the crystal's structure and ground state.", "r²SCAN puts the magnetic metals Cr, Fe and Co too low in energy beside many of their compounds, so one that has been made can seem unstable, most of all where that element is among its competing phases.", "r²SCAN can give a metal moments that are too large, or that the real one lacks, and can choose the wrong order.", "r²SCAN's large moments on V made several metals' volumes over 5% too large in our tests."], "values": {"filled_shells": {"V 3d": {"electrons_per_atom": 4.0, "centre_eV": -1.76, "lower_mark_eV": -4.0, "upper_mark_eV": -0.7}, "Fe 3d": {"electrons_per_atom": 6.8, "centre_eV": -2.41, "lower_mark_eV": -3.9, "upper_mark_eV": -0.8}, "Ga 4s": {"electrons_per_atom": 1.2, "centre_eV": -7.57, "lower_mark_eV": -8.9, "upper_mark_eV": -3.9}, "Ga 4p": {"electrons_per_atom": 2.8, "centre_eV": -3.34, "lower_mark_eV": -5.4, "upper_mark_eV": -1.3}}, "states_at_the_fermi_level_per_eV_per_atom": 0.12, "mean_states_per_eV_per_atom_in_ranges_from_the_fermi_level": {"−1.5 to 0 eV": 0.97, "−0.3 to 0 eV": 0.13, "0 to 0.3 eV": 0.26, "0 to 1.5 eV": 0.89}, "shares_at_the_fermi_level_percent": {"V 3d": 50, "Fe 3d": 39, "Ga 4p": 4, "Ga 4s": 1, "the rest": 6}, "states_at_the_fermi_level_per_eV_per_atom_of_its_element": {"V 3d": 0.12, "Fe 3d": 0.18, "Ga 4s": 0.005, "Ga 4p": 0.018}}, "structure": {"cell": {"a": 5.922}, "sites": [["V", "4a", 0, 0, 0], ["V", "4c", 0.25, 0.25, 0.25], ["Fe", "4b", 0.5, 0.5, 0.5], ["Ga", "4d", 0.75, 0.75, 0.75]], "relaxed_in": "r²SCAN", "starting_structure": "a calculated one from the Open Quantum Materials Database"}, "ground_state": {"method": "r²SCAN", "program": "our DFT code", "energy_above_hull_meV_per_atom": 41, "magnetic_order": "ferrimagnetic"}, "notes_on_the_results": {"notes": ["Within 1.5 eV of the Fermi level the density of states, per eV and atom and averaged over about 0.1 eV, is highest (1.69) at −0.75 eV. It stays above half of that from −2.18 to −0.53 eV, which reaches beyond those 1.5 eV. Within 1.5 eV of the Fermi level it is lowest (0.088) at −0.10 eV."]}, "run_times": {"this_property": ["Our DFT code, r²SCAN single point with density of states (4 atoms, 10×10×10 k-mesh, 19×19×19 k-mesh for the density of states, spin-polarised): 82 s on 4 vCPUs (Intel Xeon)."]}}